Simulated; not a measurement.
{"step": "N–H → bare N + H on a nearby anion", "site": "a dangling bond on N, backed by two Si", "place": "4.6 Å into the amorphous Si₂N₂O from interface 1, Si(001) under Si₂N₂O", "stack": "Si₂N₂O on Si(001)", "series": ["the step X–H → bare X + H on a nearby anion (X is the site's own atom), at the dangling bonds in a stack of Si₂N₂O on Si(001)"], "model": "The clean cell has 244 atoms and is 11.5 × 11.5 Å in the plane. It repeats 18 Å of Si and 10 Å of amorphous Si₂N₂O, with no vacuum. In the plane the Si has r²SCAN's lattice constant (a = 5.444 Å). The film is one small, fully bonded network of about 2.9 g/cm³, which stands in for the glass. The channel's atoms with one, two and three bonds to O or N number 2, 6 and 1 at interface 1, and 2, 6 and 1 at interface 2. The cell is one of 48 networks that were annealed by switching bonds under a model of springs, with eight H atoms on chosen sorts of site. The learned potential PET-MAD relaxed the lowest, and r²SCAN chose among eight for a low energy, a clean gap, a small field in the channel and a usual density. The first choice broke bonds as it aged, and this is a later one. The cell was aged until 47 anneals and pushes with PET-MAD proposed nothing that r²SCAN put 0.01 eV lower. r²SCAN then relaxed its atoms and its period. A real interface has many local structures, and this is only one.", "method": "Plane-wave PAW DFT in our DFT code, with waves that fade out about a cutoff of 510 eV and end at 561, the one k-point (¼, ¼, ¼) and 0.01 eV of Gaussian smearing. A model of springs sketched routes for this step, with its possible partners and the sides from which they meet. A learned potential followed those, and proposed 3 routes. The meta-GGA r²SCAN took a single point at each one's top, and relaxed the ends of each, with all atoms free in a fixed lattice. It ran a climbing-image nudged elastic band of five inner images on 3 of them, and the one with about the lowest top is given, with a preference for the named bonds and for low ends. The screened hybrid HSE06 then relaxed that route's ends and band again. The values in the double range-separated hybrid HISS are single points on HSE06's structures. The values in the GGA RPBE are single points on r²SCAN's structures. The periodic images of each stage's fitted dipole are removed by this study's own model of layered dielectrics. Every functional's start, top and end were solved with a search for lower electronic states. This is one step at one site of one model, and another mechanism can be lower. The energies have no vibrations, tunnelling or temperature.", "known_errors": "Against 10 measured activation energies of H₂'s reaction with dangling bonds and of the H's loss, with zero-point terms, HSE06 was 0.35 eV off on average (16% of their size). That missed our marks, but beat predicting no change between like cases. The others' mean misses were: HISS 0.36 eV (17%), r²SCAN 0.39 eV (18%). At the Si and Ge of a channel, its barriers counted from H₂ in the gas were on average 0.33 eV too low (21%), and its energies to free an H atom 0.48 eV too high (18%). Some of the measured barriers count from H₂ dissolved in the oxide, which could move that first error by 0.1 eV (6%) either way. Those are all in Si, SiGe, SiC or SiO₂, and no other material's, passivant's or step's energy was checked. In 162 cases drawn at random, a wider search from another seed found a top over 0.1 eV lower in r²SCAN for 11, by up to 1.05 eV (65% of its barrier). In 124 cases, VASP's r²SCAN barrier on the same structures differed by 0.01 eV on average (0.9%).", "conventions": "The reaction energy is the end's less the start's. Each is this route's own local minimum, with the reactants or the products side by side, and their lowest form can lie well under it. Atoms keep their numbers in the clean stack, but for added ones and the site's own H, which follow those, and z runs across the layers. Each near atom is given in one periodic image, so a bond may cross the cell's edge. An IAO charge is an atom's charge in our DFT code's intrinsic atomic orbitals.", "bonds_in_HSE06": {"broken": ["N169–H245"], "formed": ["N125–H245"]}, "barrier_eV": {"HSE06": 2.79, "HISS": 3.02, "r²SCAN": 2.74, "RPBE": 2.56}, "reverse_barrier_eV": {"HSE06": 0.82, "HISS": 0.97, "r²SCAN": 0.78, "RPBE": 0.66}, "reaction_energy_eV": {"HSE06": 1.98, "HISS": 2.06, "r²SCAN": 1.96, "RPBE": 1.9}, "agreement_of_the_functionals": {"spread_of_the_barrier": "0.46 eV, or 16% of HSE06's barrier", "all_give_the_reaction_energy_one_sign": true}, "paths": {"HSE06": {"distance_along_it_angstrom": [0.0, 0.53, 1.19, 1.76, 2.16, 2.54, 2.96], "uncorrected_energy_eV": [0.0, 0.07, 1.08, 2.8, 2.37, 2.06, 1.98], "lengths_angstrom": {"N125–H245": [2.8, 2.57, 1.89, 1.27, 1.06, 1.03, 1.03], "N169–H245": [1.02, 1.02, 1.06, 1.55, 2.0, 2.37, 2.62]}}, "r²SCAN": {"distance_along_it_angstrom": [0.0, 0.58, 1.19, 1.76, 2.16, 2.58, 2.96], "uncorrected_energy_eV": [0.0, 0.09, 1.08, 2.74, 2.34, 2.02, 1.96], "lengths_angstrom": {"N125–H245": [2.82, 2.53, 1.91, 1.27, 1.06, 1.03, 1.03], "N169–H245": [1.02, 1.02, 1.06, 1.57, 2.01, 2.42, 2.61]}}}, "hydrogen's_vibrations_in_r²SCAN": {"moving_atoms_with_all_others_held": ["H245"], "harmonic_modes_per_cm": {"start": [369, 1205, 3324], "top": ["1449i", 1241, 1706], "end": [1025, 1102, 3218]}, "zero_point_energy_to_add_eV": {"barrier": {"H": -0.121, "D": -0.086}, "reverse_barrier": {"H": -0.149, "D": -0.105}, "reaction_energy": {"H": 0.028, "D": 0.02}}}, "rates": {"about": "Estimates as (kT/h) exp(−barrier/kT), with any zero-point term above, and with no entropy or tunnelling. They are for atoms that already lie as at that end, so the supply of a reactant isn't in them. A barrier under 0.15 eV has none, nor has a path with no top between its ends, or an end that is held or that lies over a dip. The isotope ratio is from the harmonic partition functions of the modes above. An error of 0.1 eV is a factor of 18 at 125 °C, and of 6 at 400 °C.", "forward at 125 °C": {"log10_per_second": {"HSE06": -20.9, "HISS": -23.8, "r²SCAN": -20.2, "RPBE": -18.0}, "spread_in_decades": 5.8, "rate_over_that_with_D_for_every_moving_H": 3.4}, "forward at 400 °C": {"log10_per_second": {"HSE06": -6.8, "HISS": -8.6, "r²SCAN": -6.5, "RPBE": -5.1}, "spread_in_decades": 3.5, "rate_over_that_with_D_for_every_moving_H": 2.3}, "reverse at 125 °C": {"log10_per_second": {"HSE06": 4.4, "HISS": 2.5, "r²SCAN": 4.9, "RPBE": 6.5}, "spread_in_decades": 4.0, "rate_over_that_with_D_for_every_moving_H": 3.7}, "reverse at 400 °C": {"log10_per_second": {"HSE06": 8.1, "HISS": 7.0, "r²SCAN": 8.4, "RPBE": 9.3}, "spread_in_decades": 2.3, "rate_over_that_with_D_for_every_moving_H": 2.3}}, "electrons_in_HSE06": {"gap of Si, eV": 1.13, "start": {"iao_charges": {"H245": 0.3, "N169": -1.03, "N125": -1.12}}, "top": {"iao_charges": {"H245": 0.33, "N169": -1.14, "N125": -1.03}}, "end": {"iao_charges": {"H245": 0.34, "N169": -1.2, "N125": -0.95}}}, "ends_in_HSE06": {"start": [{"atom": "H245", "bonds_angstrom": {"N169": 1.019}}, {"atom": "N169", "bonds_angstrom": {"H245": 1.019, "Si183": 1.743, "Si206": 1.745}, "bond_angles_degrees": [103.7, 107.4, 148.3]}, {"atom": "N125", "bonds_angstrom": {"Si204": 1.674, "Si212": 1.739, "Si206": 1.805}, "bond_angles_degrees": [111.5, 117.8, 129.3]}], "end": [{"atom": "H245", "bonds_angstrom": {"N125": 1.029}}, {"atom": "N169", "bonds_angstrom": {"Si206": 1.612, "Si183": 1.653}, "bond_angles_degrees": [147.5]}, {"atom": "N125", "bonds_angstrom": {"H245": 1.029, "Si204": 1.732, "Si212": 1.822, "Si206": 2.056}, "bond_angles_degrees": [88.5, 96.0, 97.6, 112.4, 116.1, 130.1]}]}, "near_atoms_in_HSE06_angstrom": {"start": {"H245": [0.69, 1.1, -0.13], "N125": [-0.71, -1.33, -0.28], "N169": [1.07, 0.76, -1.01], "Si206": [-0.19, -0.27, -1.64], "Si204": [0.43, -1.74, 0.88], "O234": [0.34, -0.58, 2.02], "O230": [1.85, -1.67, 0.13], "Si212": [-2.32, -1.74, 0.24], "N121": [-1.36, 0.88, -2.31], "H172": [-0.9, 2.7, 1.39], "Si183": [2.59, 1.58, -1.27], "O231": [0.17, -1.24, -2.92], "N153": [-3.03, -1.14, -1.23], "O226": [1.99, 1.48, 2.36], "N162": [-2.89, -0.92, 1.66], "O241": [0.45, -3.23, 1.51], "O232": [-2.66, 1.58, 2.0], "N150": [3.64, 1.41, 0.17], "N122": [-0.07, 3.42, -1.75], "Si188": [-0.58, 2.3, -2.99], "O221": [0.73, 1.68, -3.82], "N143": [-2.6, -3.4, 0.7], "N131": [3.14, 1.08, -2.81], "N133": [2.61, 3.26, -1.4]}, "top, those over 0.1 Å from the start": {"H245": [0.0, 0.0, 0.0], "N125": [-0.64, -1.08, -0.16], "N169": [1.01, 0.67, -0.96], "Si206": [-0.13, -0.19, -1.81], "O234": [0.39, -0.69, 2.14], "N121": [-1.37, 0.89, -2.41], "H172": [-0.62, 2.69, 1.32], "Si183": [2.47, 1.52, -1.21]}, "end, those over 0.1 Å from the start": {"H245": [-0.85, -0.22, 0.37], "N125": [-0.75, -1.12, -0.1], "Si206": [-0.06, -0.13, -1.76], "Si204": [0.46, -1.75, 0.98], "O234": [0.36, -0.62, 2.13], "Si212": [-2.41, -1.77, 0.28], "H172": [-0.51, 2.68, 1.31], "N131": [3.18, 1.17, -2.83]}}, "other_routes_in_r²SCAN": ["Its top lies 0.01 eV over the given one's.", "Its top lies 0.08 eV over the given one's."], "run_times": ["r²SCAN relaxation in our DFT code (244 atoms): 43 s on 16 vCPUs (AMD EPYC).", "r²SCAN single point with a search for lower states in our DFT code, 2 runs (244 atoms): 87 to 123 s each on 16 vCPUs (AMD EPYC).", "sketches of the reaction's routes from a model of springs: 4 s on 2 vCPUs (AMD EPYC).", "searches for saddles and their ends with a learned potential, and not DFT (244 atoms): 19 s on one shared H100.", "r²SCAN single point in our DFT code, 3 runs (244 atoms): 46 to 73 s each on 16 vCPUs (AMD EPYC, AMD EPYC 9755, Intel Xeon 6975P-C).", "r²SCAN relaxation of a reaction's end in our DFT code, 6 runs (244 atoms): 70 to 178 s each on 16 vCPUs (AMD EPYC, AMD EPYC 9755, Intel Xeon).", "r²SCAN elastic band in our DFT code, 3 runs (244 atoms): 29 to 49 s each on one H100.", "r²SCAN single point with a search for lower states in our DFT code, 2 runs (244 atoms): 11 to 12 s each on one H100.", "HSE06 relaxation in our DFT code (244 atoms): 251 s on 16 vCPUs (AMD EPYC).", "HSE06 single point with a search for lower states in our DFT code (244 atoms): 364 s on 32 vCPUs (AMD EPYC).", "HSE06 relaxation of a reaction's end in our DFT code, 2 runs (244 atoms): 14 to 17 s each on one H100.", "HSE06 elastic band in our DFT code (244 atoms): 3,451 s on 32 vCPUs (Intel Xeon).", "HSE06 single point with a search for lower states in our DFT code, 3 runs (244 atoms): 31 to 43 s each on one H100.", "HISS single point with a search for lower states in our DFT code, 3 runs (244 atoms): 46 to 60 s each on one H100.", "HISS single point with a search for lower states in our DFT code (244 atoms): 365 s on 32 vCPUs (AMD EPYC).", "RPBE single point with a search for lower states in our DFT code, 4 runs (244 atoms): 56 to 232 s each on 16 vCPUs (AMD EPYC, AMD EPYC 9755, Intel Xeon).", "r²SCAN displacements of hydrogen in our DFT code, 3 runs (244 atoms): 158 to 212 s each on 16 vCPUs (AMD EPYC 9R45, Intel Xeon)."]}